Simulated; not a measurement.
{"formula": "BaFe2Se3", "space_group": "Cmcm", "property": "sound speeds, the Debye temperature, and rough estimates of the thermal conductivity", "method": {"name": "Christoffel's equation for sound, starting from the crystal as relaxed in LDA", "program": "dft", "run_in": "LDA", "by_quantity": ["Debye temperature, longitudinal speed of sound, transverse speed of sound: LDA, from the elastic constants"], "in_general": "The elastic constants, from strained cells in the ground state's own method, give the speeds and the Debye temperature. Cahill's model gives the conductivity of a glass, and Slack's formula a rough one for the crystal, with no scattering calculated and the anharmonicity guessed from Poisson's ratio. In our test on 51 measured crystals, with r²SCAN's elastic constants, Slack's was typically off by a factor of 2.6, either way. The ground state's own program gives the stresses. Our own scripts fit the elastic constants to them, and apply the published formulas.", "caveats": ["The ground state's runs didn't search the filling of the open d or f shell, so a state of lower energy, perhaps with a gap, may have been missed."]}, "caution": "Some of these results are doubtful; see the notes after them.", "values": {"longitudinal_sound_speed_of_a_polycrystal_in_km/s": 3.73, "shear_sound_speed_of_a_polycrystal_in_km/s": 2.1, "Debye_mean_of_the_sound_speeds_in_km/s": 2.29, "highest_sound_speed_in_any_direction_in_km/s": 4.79, "lowest_sound_speed_in_any_direction_in_km/s": 1.75, "acoustic_impedance_of_a_polycrystal_in_MRayl": 24.2, "Debye_temperature_from_the_elastic_constants_in_K": 249, "least_lattice_thermal_conductivity_at_300_K_by_Cahill's_model_in_W/(m_K)": 0.56, "lattice_thermal_conductivity_at_300_K_by_Slack's_formula_in_W/(m_K)": null}, "structure": {"cell": {"a": 8.857, "b": 10.692, "c": 5.253}, "sites": [["Ba", "4c", 0, 0.1778, 0.25], ["Fe", "8e", 0.355, 0, 0], ["Se", "4c", 0, 0.6228, 0.25], ["Se", "8g", 0.2053, 0.8824, 0.25]], "relaxed_in": "LDA", "starting_structure": "a measured one from the Crystallography Open Database"}, "notes_on_the_results": {"notes": ["Sound, from the elastic constants by the DFT code's LDA: in a polycrystal 3.73 km/s lengthwise and 2.10 in shear, from a bulk modulus of 52.0 GPa, a shear modulus of 28.7 GPa and a density of 6.49 g/cm³. Its acoustic impedance is 24.2 MRayl.", "The three waves' speeds in km/s are 3.58, 2.47 and 1.87 along a; 3.06, 2.02 and 1.87 along b; 4.79, 2.47 and 2.02 along c. Over all directions they range from 1.75 to 4.79.", "Debye temperature: 249 K, from a mean speed of 2.29 km/s, which is over the single crystal's directions and weights the slowest waves most.", "Cahill's model gives 0.56 W/(m K) at 300 K for the conductivity that its lattice would have as a glass, which is roughly the least that it could have.", "In LDA it is a metal, whose electrons carry and scatter heat, so Slack's estimate is left out.", "A strain moves atoms by up to 0.08 Å, so a constant may depend on the strain's size."]}, "run_times": {"this_calculation": ["LDA relaxation in a fixed cell for the elastic constants, 7 runs (24 atoms, 300 k-points, spin-polarised): from 1.8 min (3 steps) to 5.8 min (5 steps) on 16 vCPUs (AMD EPYC), summing to 32 min.", "LDA single point for the elastic constants (24 atoms, 300 k-points, spin-polarised): 56 s on 16 vCPUs (AMD EPYC).", "Together these used 8.8 vCPU-hours."]}}